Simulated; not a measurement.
{"formula": "Sm3NS3", "space_group": "Pnma", "property": "dielectric response", "method": {"name": "r²SCAN perturbation theory, at 0 K", "program": "our DFT code", "known_error": "In our tests against measurements, in r²SCAN, electronic permittivities of main-group and closed-shell compounds were typically 4% too high (65 crystals), and static ones under 20 were 4% off (85, mostly measured at room temperature), but no tested crystal had 4f in the core without being an oxide."}, "notes": ["The indices and the reflectance, at normal incidence, hold well below the gap and above the vibrations, and the polarisability is by Clausius and Mossotti's relation. A single permittivity is a mean over directions, and the single index and the reflectance follow from the mean electronic permittivity. The principal indices are listed lowest first, and the birefringence is their spread.", "Tensors have x along a and y in the plane of a and b, and a Born tensor is that of the atom at its site's listed position, with a row for each direction of the field. An element's sites are numbered in the structure's order.", "The listed frequencies are harmonic, at Γ and transverse, with each degenerate set given once. Stability away from Γ wasn't calculated.", "The remaining notes are on the crystal's structure and ground state.", "Sm is calculated as trivalent, with its 4f electrons held in the core, so their moment and levels are left out. Its PAW file is pslibrary's, regenerated with an added f projector that was set by agreement with VASP.", "Sm's empty 4f level may really lie below the conduction band, and narrow the gap.", "The gap in r²SCAN is typically 20 to 30% too narrow, by our tests."], "structure": {"cell": {"a": 12.165, "b": 3.944, "c": 13.036}, "sites": [["Sm", "4c", 0.0456, 0.25, 0.1464], ["Sm", "4c", 0.0732, 0.25, 0.6298], ["Sm", "4c", 0.2154, 0.25, 0.863], ["N", "4c", 0.0396, 0.25, 0.7981], ["S", "4c", 0.0889, 0.25, 0.3959], ["S", "4c", 0.274, 0.25, 0.1935], ["S", "4c", 0.3655, 0.25, 0.4928]], "relaxed_in": "r²SCAN", "starting_structure": "a calculated one from the Materials Project"}, "values": {"static_permittivity": 18.6, "electronic_permittivity": 6.57, "ionic_permittivity": 12.0, "refractive_index": 2.56, "principal_refractive_indices": [2.54, 2.556, 2.593], "birefringence": 0.054, "reflectance_below_the_gap": 0.192, "electronic_polarisability_Å3_per_formula_unit": 24.3, "static_permittivity_tensor": [[17.1, 0, 0], [0, 19.3, 0], [0, 0, 19.2]], "electronic_permittivity_tensor": [[6.53, 0, 0], [0, 6.73, 0], [0, 0, 6.45]], "born_charges_e": [{"site": "Sm1", "mean": 3.9, "tensor": [[3.76, 0, 0.1], [0, 4.43, 0], [-0.17, 0, 3.51]]}, {"site": "Sm2", "mean": 3.99, "tensor": [[3.52, 0, 0.41], [0, 3.99, 0], [0.21, 0, 4.45]]}, {"site": "Sm3", "mean": 3.88, "tensor": [[4.18, 0, 0.16], [0, 4.16, 0], [0.19, 0, 3.29]]}, {"site": "N", "mean": -3.74, "tensor": [[-3.37, 0, -0.11], [0, -3.94, 0], [0.13, 0, -3.9]]}, {"site": "S1", "mean": -2.75, "tensor": [[-3.11, 0, -0.03], [0, -2.7, 0], [-0.2, 0, -2.43]]}, {"site": "S2", "mean": -2.67, "tensor": [[-2.83, 0, 0.05], [0, -3.04, 0], [-0.02, 0, -2.16]]}, {"site": "S3", "mean": -2.61, "tensor": [[-2.17, 0, -0.17], [0, -2.91, 0], [-0.37, 0, -2.75]]}], "infrared_active_frequencies_cm-1": [50, 62, 67, 79, 83, 103, 107, 114, 133, 141, 151, 151, 170, 180, 184, 185, 189, 197, 200, 208, 229, 250, 251, 277, 282, 304, 307, 416, 465, 491, 548, 561], "permittivity_that_each_adds": [0.0, 0.02, 0.28, 0.3, 0.01, 0.01, 0.09, 0.14, 0.83, 0.61, 0.01, 1.34, 0.14, 0.07, 0.24, 1.63, 3.39, 0.28, 0.01, 0.08, 0.2, 0.37, 0.48, 0.05, 0.04, 0.04, 0.03, 0.59, 0.26, 0.17, 0.06, 0.2], "other_optical_frequencies_cm-1": [42, 42, 49, 54, 54, 69, 72, 80, 80, 82, 85, 95, 102, 102, 104, 121, 128, 129, 140, 164, 168, 175, 182, 186, 187, 190, 191, 198, 213, 214, 217, 221, 226, 231, 232, 236, 237, 253, 268, 273, 287, 304, 414, 416, 419, 461, 491, 565, 590], "highest_polar_longitudinal_frequency_cm-1": 598}, "ground_state": {"method": "r²SCAN", "program": "our DFT code", "energy_above_hull_meV_per_atom": 0, "magnetic_order_without_4f_moments": "none"}, "notes_on_the_results": {"notes": ["Of the 12.0 that the ions add to the mean permittivity, 3.39 comes from the vibration at 189 cm⁻¹ (kinetic energy 81% S and 18% Sm), 1.63 from that at 185 cm⁻¹ (76% S and 24% Sm) and 1.34 from that at 151 cm⁻¹ (56% S and 44% Sm). The lowest vibration that adds 0.1 or more is at 67 cm⁻¹ (85% Sm and 15% S), and adds 0.28. The polar vibrations' mean frequency, weighted by what each adds and taken over inverse squares, is 161 cm⁻¹.", "The lowest optical vibration's kinetic energy is 85% Sm and 13% S, and the highest one's 94% N.", "The structure's symmetry forbids piezoelectricity."]}, "run_times": {"this_property": ["Our DFT code, r²SCAN DFPT Γ-point phonons, permittivity and Born charges with their ground state (28 atoms, 24 k-points, 160-point k-mesh for the field's response in a reduced basis): 34 min on 16 vCPUs (Intel Xeon)."]}}